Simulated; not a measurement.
{"fragment": "SiH3SiH2", "formula": "Si2H5", "covered_by": "Si*, 12 in the cell, or 11.8 a nm²", "face": "Ru(0001)", "about": "Part of a network of reactions for the thermal atomic layer deposition of Ru on itself. The slab was cut from the crystal at rev-vdW-DF2's lattice (a = 2.711, c = 4.276 Å), and is 6.4 Å thick, with its lowest 50% of atoms held. In rev-vdW-DF2's tests of this slab with Cl, CO and an adatom, a finer k-mesh than the energies' moved an energy of adsorption by up to 0.01 eV (0.5%), a wider cell (where the site was the same) by 0.01 eV (0.6%), and more held layers by 0.07 eV (3.3%), where the percentages are of those energies' mean size.", "method": "Plane-wave PAW DFT in our DFT code. rev-vdW-DF2 made the structures and vibrations, from starts that learned potentials proposed, and r²SCAN+rVV10, optB88-vdW and RPBE are single points on those structures. optB88-vdW is close kin to rev-vdW-DF2, so their agreement shows little. RPBE has no dispersion, so it binds large fragments too weakly, to the slab and to each other. A star marks what is adsorbed. Energies are electronic, with no zero-point energy unless they say so. PET-MAD ran with D3 dispersion. The slab is Ru64, with its lowest 32 atoms held, in a cell of 1.02 nm² by 27.5 Å, with a dipole correction. Its k-mesh is 2×2 shifted for structures and 3×3 shifted for energies, which are extrapolated from a Gaussian smearing of 0.2 eV. Each energy had a search for lower electronic states. rev-vdW-DF2's also tested for a magnet, and the other methods have spin only where it found one. In a bond or a structure the slab's atoms are marked (s) and the layer's (l), and z is from the slab's highest atom under the layer alone. Atoms count as bonded within 1.22 times the sum of their covalent radii plus 0.1 Å, and hollows of different stacking aren't told apart. Wavenumbers are with the slab held still, so by the reduced mass the stretch of a bond to one of its atoms is too low, by up to about half where that atom is much the lighter. The layer is held still too, so the stretch of a heavy atom's bond to one of its light atoms can be several times too low. The layer serves as the surface. Its atoms stay near their places in the lowest arrangement found in which all touch the slab, and none of the slab's moves by over about 1.8 Å. Each energy is taken against that layer alone. Whatever the equation names is added to the whole layer. Whether such a layer would form, or last at a process's temperature, isn't tested here.", "the_layer_alone_in_rev-vdW-DF2": {"copies_by_their_bonds": {"Si to 3 Ru": 12}, "contacts_of_bonding_length_between_copies": {"Si–Si": 16}}, "known_errors": ["Against 9 binding energies of H, O and small molecules on Ru, Rh and Ir, derived from measurements, the mean absolute error was 0.33 eV (29% of the mean size) in rev-vdW-DF2, 0.49 (43%) in r²SCAN+rVV10, 0.33 (29%) in optB88-vdW and 0.29 (25%) in RPBE. In rev-vdW-DF2, all of them were too strong. RPBE's error is mostly that of NH₃ and two alkanes, which it binds too weakly or not at all. In rev-vdW-DF2, 7 differences between them of over 0.2 eV (0.61 on average) were 25% off, and 100% had the right sign. So rev-vdW-DF2 missed our pass mark (0.2 eV and 25%, with differences under 50% off and 85% right in sign). Trends between faces are barely tested. No measured case had a halogen, a precursor or a large ligand, or was on Mo or a compound.", "That check is of clean faces. Among spectators only two values were checked, water's binding among O on Ru and CO's barrier to burning among O on Rh (with 0.44 of a layer, against the measured 0.5), and the mean absolute error was 0.18 eV (20% of the mean size) in rev-vdW-DF2, 0.33 (37%) in r²SCAN+rVV10, 0.18 (21%) in optB88-vdW and 0.27 (30%) in RPBE. These are too few for a pass.", "A lower arrangement may exist. A fragment that is no step's reactant has seldom had such a start.", "Of 161 random states and tops on covered faces, a search twice as long from another seed found one lower by over 0.1 eV for 29 (18%), by 1.12 eV at most, and only a higher one for 25. It found one for 1 of the 2 that had none.", "In 14 random cases with no spin in the narrower cells, VASP's r²SCAN+rVV10 gave the saddles' heights over their two ends within 0.008 eV of this program's on average (1.0% of their mean size), and 0.04 eV at worst."], "search": "The learned potential PET-MAD relaxed 40 starts, and then 16 changes to the lowest. Another learned potential relaxed the lowest again, with more starts. DFT relaxed 4 of the proposed structures.", "reaction": "2 SiH4(g) → SiH3SiH2* + 1.5 H2(g)", "its_energy_eV": {"covered": {"rev-vdW-DF2": -1.09, "r²SCAN+rVV10": -1.21, "optB88-vdW": -1.07, "RPBE": -0.46, "range": "0.75 eV, 78% of their mean size (0.14 eV without RPBE)", "signs": "agree"}, "clean": {"rev-vdW-DF2": -4.57, "r²SCAN+rVV10": -5.2, "optB88-vdW": -4.14, "RPBE": -3.38}}, "rise_from_the_clean_face_eV": {"rev-vdW-DF2": 3.48, "r²SCAN+rVV10": 4.0, "optB88-vdW": 3.07, "RPBE": 2.92, "range": "1.08 eV, 32% of their mean size (0.93 eV without RPBE)", "signs": "agree"}, "in_rev-vdW-DF2": {"bonded": "Si to 1 Si", "bonded_on_the_clean_face": "Si to 3 Ru (×2); H to 1 Ru (×3)", "bonds_to_the_slab_Å": {"Si1–Si(l)": [2.35]}, "own_bonds_Å": {"Si1–H2": 1.5, "Si1–H3": 1.5, "Si1–Si4": 2.35, "Si4–H5": 1.49, "Si4–H6": 1.5, "Si4–H7": 1.49}, "bader_charge_e": 0.14, "bader_charges_e": {"Si1": 1.34, "H2": -0.63, "H3": -0.63, "Si4": 2.0, "H5": -0.65, "H6": -0.64, "H7": -0.65}, "work_function_eV": {"the_layer_alone": 5.04, "with_it": 4.83}, "wavenumbers_cm-1": "39 53 72 103 147 267 341 418 476 483 638 657 832 876 897 908 2099 2120 2136 2147 2160", "structure_Å": "Si1 0.00 0.00 3.85; H2 -0.02 -1.45 4.21; H3 -1.25 0.63 4.40; Si4 1.90 1.04 4.77; H5 1.68 2.51 4.87; H6 2.12 0.49 6.15; H7 3.12 0.77 3.95; Si(l) -0.15 0.12 1.51"}, "doubts": ["Some of these results are doubtful; see the notes after them."], "notes_on_the_results": {"doubts": ["SiH3SiH2* moves an atom of the slab or the layer by 0.96 Å, so it doesn't simply lie on the face as that was cut.", "In rev-vdW-DF2 1 of 2 starts of SiH3SiH2* on the clean face didn't stay as they were. The lowest of those became SiH2SiH2* + H*, 0.40 eV below the given state, which may be short-lived."]}, "run_times": ["a search for a fragment's layers with the learned potential PET-MAD (86 atoms): 1,168 s on 16 vCPUs (AMD EPYC).", "anneals by molecular dynamics, and relaxations with a learned potential, and not DFT (76 atoms): 113 s on one shared H100.", "relaxations with a learned potential, and not DFT, 2 runs (76 to 83 atoms): 2 to 11 s each on one shared H100.", "rev-vdW-DF2 relaxation of a slab in our DFT code, 9 runs (76 to 83 atoms): 38 to 274 s each on 16 vCPUs (AMD EPYC).", "rev-vdW-DF2 single point on a slab in our DFT code, with a search for lower electronic states, 6 runs (76 to 83 atoms): 19 to 384 s each on 16 vCPUs (AMD EPYC, Intel Xeon).", "a search for a fragment's poses with the learned potential PET-MAD (83 atoms): 211 s on 16 vCPUs (AMD EPYC).", "r²SCAN+rVV10 single point on a slab in our DFT code, with a search for lower electronic states, 3 runs (76 to 83 atoms): 148 to 639 s each on 16 vCPUs (AMD EPYC, Intel Xeon).", "optB88-vdW single point on a slab in our DFT code, with a search for lower electronic states, 3 runs (76 to 83 atoms): 53 to 311 s each on 16 vCPUs (AMD EPYC, Intel Xeon).", "RPBE single point on a slab in our DFT code, with a search for lower electronic states, 3 runs (76 to 83 atoms): 36 to 60 s each on 16 vCPUs (AMD EPYC, Intel Xeon).", "rev-vdW-DF2 force constants of an adsorbate by finite differences in our DFT code, 2 runs (83 atoms): 385 to 518 s each on 16 vCPUs (AMD EPYC)."]}